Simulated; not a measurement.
{"formula": "C26H18N8O6", "space_group": "P-1", "property": "spin–orbit splittings at the band edges", "method": {"name": "r²SCAN with spin–orbit coupling", "program": "dft", "known_error": "In our tests on 11 semiconductors with no atom heavier than tellurium, r²SCAN's split-off energies were typically 5% under the measured ones (in Carrier and Wei, arXiv:cond-mat/0403409), while its gaps are usually too narrow, and its spin splittings have had only one test against measurement (Sakano et al., arXiv:1205.3005)."}, "notes": ["The bands, and so the gap, were made self-consistent with spin–orbit coupling, with no atom moved.", "The crystal has an inversion, which with time reversal keeps every level twofold, so no band's spins are split.", "Coordinates of k are in the reciprocal axes of the conventional cell."], "caution": "The crystal's structure or ground state is in some doubt; see the notes after the results.", "structure": {"cell": {"a": 6.777, "b": 8.982, "c": 9.957, "alpha": 77.45, "beta": 81.47, "gamma": 68.58}, "sites": [["C", "2i", 0.0396, 0.2197, 0.1909], ["C", "2i", -0.0037, 0.7137, 0.9459], ["C", "2i", 0.0638, 0.2588, 0.8066], ["C", "2i", 0.0998, 0.1907, 0.953], ["C", "2i", 0.1723, 0.0585, 0.2217], ["C", "2i", 0.1777, 0.1488, 0.6997], ["C", "2i", 0.2295, 0.029, -0.0059], ["C", "2i", 0.3108, 0.9806, 0.7507], ["C", "2i", 0.3313, 0.9211, 0.8925], ["C", "2i", 0.416, 0.8744, 0.6585], ["C", "2i", 0.4368, 0.4678, 0.5582], ["C", "2i", 0.4637, 0.3333, 0.1475], ["C", "2i", 0.4649, 0.2839, 0.2903], ["H", "2i", 0.034, 0.7105, 0.7276], ["H", "2i", 0.0989, 0.5891, 0.9759], ["H", "2i", 0.206, 0.0005, 0.3276], ["H", "2i", 0.1336, 0.4794, 0.6253], ["H", "2i", 0.1571, 0.6201, 0.4824], ["H", "2i", 0.3795, 0.4592, 0.1051], ["H", "2i", 0.4025, 0.9176, 0.5487], ["H", "2i", 0.3734, 0.3694, 0.3569], ["H", "2i", 0.5272, 0.2192, 0.8186], ["O", "2i", 0.0543, 0.6031, 0.2316], ["O", "2i", 0.1485, 0.2009, 0.5778], ["O", "2i", 0.4192, 0.305, 0.7593], ["N", "2i", 0.2233, 0.5416, 0.5666], ["N", "2i", 0.2649, 0.9653, 0.1267], ["N", "2i", 0.4393, 0.766, 0.9423], ["N", "2i", 0.4521, 0.6525, 0.3543]], "relaxed_in": "r²SCAN+rVV10", "starting_structure": "a measured one from the Crystallography Open Database"}, "values": {"r²SCAN_gap_without_the_coupling_eV": 0.94, "r²SCAN_gap_with_the_coupling_eV": 0.94, "valence_top_at": "zone-boundary point k = (0.5, 0, 0)", "conduction_bottom_at": "near k = (0.56, 0.29, 0.42)", "valence_spin_splitting_meV": 0, "valence_spin_splitting_coefficient_α_eV_Å": 0, "conduction_spin_splitting_meV": 0, "conduction_spin_splitting_coefficient_α_eV_Å": 0}, "ground_state": {"method": "r²SCAN+rVV10", "program": "dft", "energy_above_hull_meV_per_atom": 308, "magnetic_order": "none"}, "notes_on_the_results": {"notes": ["Without the coupling, neither edge is a threefold level that lies clear of the other bands, so no split-off energy is given.", "The remaining notes are on the crystal's structure and ground state.", "Its volume ends 6% smaller than in the measured structure from which it began. The calculation leaves out thermal and zero-point expansion.", "In our tests on crystals of molecules, so narrow a gap in r²SCAN+rVV10 was typically 25 to 40% narrower than HSE06's, which may itself be too narrow."]}, "run_times": {"this_property": ["r²SCAN single point, 2 runs (58 atoms): 5 s (24 k-points) and 24 s (80 k-points) on 16 vCPUs.", "r²SCAN single point with band energies, 3 runs (58 atoms, 48 k-points): from 15 s (bands at 15 k-points) to 21 s (bands at 60 k-points) on 16 vCPUs, summing to 52 s.", "r²SCAN+SOC single point with band energies (58 atoms, 36 k-points, with a search for the band edges over many further k-points): 19 s on 16 vCPUs (AMD EPYC).", "Together these used 27 vCPU-minutes."]}}